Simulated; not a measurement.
{"formula": "Nb3Br8", "space_group": "R-3m", "property": "relaxed structure and ground state", "method": {"name": "PBE+D3", "program": "dft", "in_general": "The crystal is relaxed with density functional theory in a plane-wave PAW code, using PBE+D3, with spin. That is PBE, a GGA functional, with the D3(BJ) correction for dispersion forces. DFT starts from a learned potential's guess (PET-MAD or PET-OMat) where that lies near the starting structure, and from the starting structure too where the guess goes far. A few collinear magnetic orders are tried wherever a moment survives, and the relaxation keeps the starting symmetry unless such an order lowers it. All this is at 0 K, for perfectly ordered crystals, without zero-point energy, spin–orbit coupling or a Hubbard U."}, "structure": {"cell": {"a": 7.059, "c": 38.606}, "sites": [["Nb", "18h", 0.1353, 0.8647, 0.4158], ["Br", "6c", 0, 0, 0.2144], ["Br", "6c", 0, 0, 0.3647], ["Br", "18h", 0.1634, 0.8366, 0.9549], ["Br", "18h", 0.1668, 0.8332, 0.539]], "relaxed_in": "PBE+D3", "starting_structure": "a measured one from the Crystallography Open Database", "before_relaxation": {"space_group": "R-3m", "cell": {"a": 7.08, "c": 38.975}, "sites": [["Nb", "18h", 0.1357, 0.8643, 0.4159], ["Br", "6c", 0, 0, 0.2152], ["Br", "6c", 0, 0, 0.3648], ["Br", "18h", 0.163, 0.837, 0.9545], ["Br", "18h", 0.1663, 0.8337, 0.5398]]}}, "values": {"volume_Å3_per_atom": 25.24, "density_g_per_cm3": 5.49, "formation_energy_eV_per_atom": -0.92, "band_gap_eV": 0.06, "least_direct_gap_eV": 0.06, "magnetic_order": "none"}, "measured": ["Measured at an unlisted temperature: a = 7.080 Å and c = 38.975 Å (Journal of the Less-Common Metals 11, 31, 1966; COD 1539108). The relaxed volume is 1.5% smaller. In the measured cell, the relaxed fractional coordinates put every atom within 0.04 Å of its measured place."], "notes_on_the_results": {"notes": ["Relaxed Nb₃Br₈: space group R-3m, 22 atoms in the primitive cell, 25.24 Å³ per atom, 5.49 g/cm³", "Neighbours: Nb has 6 Br at 2.56 to 2.80 Å and 2 Nb at 2.86 Å [NbBr₆ octahedron, angles 80 to 111°]. Br1 has 3 Nb at 2.80 Å. Br2 has 3 Nb at 2.57 Å. Br3 has 2 Nb at 2.69 Å (103° apart). Br4 has 2 Nb at 2.56 Å (68° apart).", "The strongest bonds, judged by their lengths, form layers, and the shortest contact between those is Br–Br at 3.61 Å.", "Formation energy: −0.920 eV per atom, from bcc Nb (space group Im-3m) and solid Br₂ (space group Cmce).", "Magnetism: no moments. No lower state came from starting with parallel or opposed spins.", "Band gap (PBE+D3): 0.06 eV, direct, at the zone-boundary point k = (0, 0, 1.5). Here k is in the reciprocal axes of the conventional cell."]}, "run_times": {"this_calculation": ["PBE+D3 single point, 9 runs (22 atoms): from 7 s to 31 s (both of those: 32 k-points, spin-polarised, light settings) on 4 vCPUs (AMD EPYC), summing to 2.5 min.", "PBE+D3 single point, 2 runs (44 atoms, 16 k-points, spin-polarised, light settings): 12 to 15 s each on 16 vCPUs (AMD EPYC).", "PBE+D3 relaxation (22 atoms, 32 k-points, 7 steps): 14 s on 4 vCPUs (AMD EPYC).", "PBE+D3 relaxation, 2 runs (22 atoms, 2 steps): 7 s (196 k-points) and 11 s (81 k-points) on 16 vCPUs.", "PBE+D3 single point with band energies (22 atoms, 100 k-points, bands at 50 k-points): 8 s on 16 vCPUs (AMD EPYC).", "PBE+D3 single point with band energies (22 atoms, 100 k-points, bands at 3 k-points): 9 s on 4 vCPUs (AMD EPYC).", "s-dftd3, D3 dispersion energies at several volumes (22 atoms): 1 s on 4 vCPUs (AMD EPYC).", "Together these used 26 vCPU-minutes."]}}